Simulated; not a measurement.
{"formula": "Cu2NiO4", "space_group": "I4_1/a", "property": "Bader charges", "method": {"name": "r²SCAN+U (U = 3 eV on Cu and 2.4 eV on Ni), with Bader's analysis of the density", "program": "our DFT code", "known_error": "In our tests on over 100 crystals, our DFT code's and VASP's mean charges of an element differed by 0.01 e in the median, and by about 0.3 e at most, in perchlorates, where our DFT code's match a calculation with all the electrons."}, "notes": ["A Bader charge is not an oxidation state: in a salt it's usually smaller, and in an alloy it also counts how the atoms share the space.", "Our own script averages the atoms' charges, and gives any maximum of the density on a bond between two like atoms of a non-metal or metalloid to those atoms.", "The remaining notes are on the crystal's structure and ground state.", "In our tests on oxides of divalent Mn or Ni, the gap in r²SCAN with a U was mostly too narrow, by up to 1.8 eV.", "r²SCAN+U can choose the wrong magnetic order, or give one to a crystal that really has none."], "structure": {"origin_choice": 2, "cell": {"a": 5.286, "c": 9.635}, "sites": [["Cu", "8c", 0, 0, 0], ["Ni", "4b", 0, 0.25, 0.625], ["O", "16f", 0.1753, 0.049, 0.8375]], "relaxed_in": "r²SCAN+U (U = 3 eV on Cu and 2.4 eV on Ni)", "starting_structure": "a calculated one from the Materials Project"}, "values": {"mean_charges_e": {"Cu": 1.2, "Ni": 1.42, "O": -0.96}, "mean_basin_volumes_Å3": {"Cu": 8.5, "Ni": 8.9, "O": 10.3}}, "ground_state": {"method": "r²SCAN+U", "program": "our DFT code", "energy_above_hull_meV_per_atom": 145, "magnetic_order": "antiferromagnetic"}, "run_times": {"this_property": ["Our DFT code, r²SCAN+U single point with Bader charges (14 atoms, 300 k-points, spin-polarised): 27 s on 16 vCPUs (AMD EPYC)."]}}